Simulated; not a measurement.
{"formula": "Li2ZnSnF6", "space_group": "R3", "property": "effective masses", "method": {"name": "r²SCAN without spin–orbit coupling or phonons, as the bare bands' conductivity masses, averaged over each edge's carriers at 300 K", "program": "The DFT code and BoltzTraP2 26.3.1", "known_error": "In our tests against HSE06 with spin–orbit coupling, r²SCAN's mean masses were 8% off for the electrons of 12 semiconductors and 13% off for the holes of nine, which were mostly too light."}, "notes": ["A carrier's mass is the harmonic mean over directions.", "The distance to the next band is the least at one k-point, among the states within 0.1 eV of the edge.", "Spin–orbit coupling on its heavy atoms can change the masses markedly.", "Coordinates of k are in the reciprocal axes of the conventional cell.", "The remaining notes are on the crystal's structure and ground state.", "The gap of a halide in r²SCAN is typically 25 to 35% too narrow, by our tests."], "caution": "Some of these results are doubtful; see the notes after them.", "structure": {"cell": {"a": 5.327, "c": 14.014}, "sites": [["Li", "3a", 0, 0, 0], ["Li", "3a", 0, 0, 0.4989], ["Zn", "3a", 0, 0, 0.7048], ["Sn", "3a", 0, 0, 0.2233], ["F", "9b", 0.0033, 0.3143, 0.1017], ["F", "9b", 0.0181, 0.578, 0.2693]], "relaxed_in": "r²SCAN", "starting_structure": "a calculated one from the Alexandria database"}, "values": {"electron_mass_mₑ": 0.8, "electron_masses_by_direction_mₑ": {"in the ab plane": 0.89, "along c": 0.66}, "electron_density_of_states_mass_mₑ": 0.79, "effective_density_of_conduction_states_at_300_K_per_cm3": 1.8e+19, "conduction_bottom_at": "zone-boundary point k = (0, 0, 1.5)", "distance_to_the_next_conduction_band_eV": 2.85, "hole_mass_mₑ": 2.5, "hole_masses_by_direction_mₑ": {"in the ab plane": 2.4, "along c": 2.9}, "hole_density_of_states_mass_mₑ": 13, "effective_density_of_valence_states_at_300_K_per_cm3": 1.2e+21, "valence_top_at": "near k = (0.73, −0.48, 0.52)", "distance_to_the_next_valence_band_eV": 2.24}, "ground_state": {"method": "r²SCAN", "program": "dft", "energy_above_hull_meV_per_atom": 77, "magnetic_order": "none"}, "notes_on_the_results": {"notes": ["The valence band comes within 0.02 eV of its top at a point near k = (0.57, −0.43, 1) too.", "HSE06 puts the valence top near k = (0.25, 0.25, 1.5), so the holes' masses may differ from these."]}, "run_times": {"this_property": ["r²SCAN single point with band energies, 2 runs (10 atoms, 98 k-points): 6 s (bands at 1 k-point) and 14 s (bands at 78 k-points) on 4 vCPUs (Intel Xeon).", "r²SCAN single point with band energies, 4 runs (10 atoms, 98 k-points): from 7 s (bands at 267 k-points) to 13 s (bands at 320 k-points) on 16 vCPUs (Intel Xeon), summing to 37 s.", "BoltzTraP2, band interpolation and Boltzmann transport (10 atoms, 2 bands, 604 irreducible k-points): 10 s on 4 vCPUs (Intel Xeon).", "Together these used 12 vCPU-minutes."]}}